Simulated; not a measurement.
{"title": "A matched pair for the selective deposition of Mo: MoCl₅, with BuNH₂ as the inhibitor, on TiN(100) and on SiO₂", "precursor": "MoCl₅ [molybdenum pentachloride]", "inhibitor": "BuNH₂ [butylamine]", "co-reactant": "H₂ [hydrogen]", "series": ["Selective deposition: each precursor, after BuNH₂ [butylamine], on two surfaces. The first is bare TiN(100), and the second is amorphous SiO₂ with 4.1 OH per nm²", "Selective deposition: MoCl₅ [molybdenum pentachloride], after each inhibitor, on two surfaces. The first is bare TiN(100), and the second is amorphous SiO₂ with 4.1 OH per nm²"], "method": "Plane-wave PAW DFT, on periodic slabs. Learned potentials quenched any glass and proposed the poses and paths, and r²SCAN+rVV10 refined the lowest, so it gives the structures, bond lengths and charges. The other functionals' energies are single points on those structures, with hybrids only where the slab has a gap. A lower pose or path may exist, and only a few sorts of first reaction were searched. On a layer those were up to three sorts at what is left of the surface, and one attack on the inhibitor.", "known_errors": "Such calculations failed our test of whether they predict a measured selectivity. A kinetic rule, which we fixed beforehand, turned their energies into a call of growth on one surface, on the other, or with no selectivity. It was right for 22 of 50 published cases (44%), where always saying “no selectivity” is right for 25. Of the 25 selective cases it got 6 and had 3 backwards, and it called 9 of the other 25 selective. Where all the functionals agreed it was right for 19 of 38. On 24 further cases it got 11, as does that same guess. This tests the slabs, the energies and that rule together, and says nothing of any one energy's accuracy. The simpler comparisons of rates that are given here weren't tested themselves, and neither they nor the methods' agreement should be read as a forecast of whether or where a film grows. Each surface is one small, ideal patch, which is taken to stay as it is. A rate is that of the most reactive site that was found, however scarce, so a face with few such sites can seem as reactive as one with many. Steps, grain boundaries, dirt, later reactions, the precursor's decomposition in the gas and the growth of nuclei are left out, so a ratio of first steps' rates isn't a film's selectivity. This method's transition states missed our check against measurements: r²SCAN+rVV10 put 18 of 19, mostly of small molecules on silicon and metals, lower against the gas than experiments do, and was off by 0.38 eV on average (76% of their mean size, or 3.7 decades in a rate at 250 °C), and rev-vdW-DF2 by 0.30 eV (59%). A second check judged r²SCAN+rVV10's mean errors by pass marks that we fixed beforehand. Its measurements are mostly of small molecules, and its desorptions mostly of weakly bound ones, near 200 K. The 55 free-energy barriers to desorption from metals were 22% off, mostly too high, which passes, but is no better than guessing one value for all (rev-vdW-DF2 was 30% off, mostly too low, and misses). Without Au and Ag r²SCAN+rVV10's error is 32%, which would miss. The 31 on bare oxides and graphite were 18% off, which passes (rev-vdW-DF2 was 29% off, and misses). The 20 prefactors of desorption were 1.5 decades off, mostly too high, which only just passes, but is no better than guessing one value for all. The 16 free-energy barriers to a first reaction on metals were 26% off, mostly too low, which misses (rev-vdW-DF2 was 26% off, mostly too low, and misses). The 14 free-energy barriers to a layer's decomposition on metals were 51% off, mostly too high, which misses, and is no better than guessing one value for all (rev-vdW-DF2 was 50% off, and misses). The worst was four times too high, in a perfect layer that left its fragments no free site, and 3 more layers gave no value. The 10 chances that a precursor reacts at a collision were 4.2 decades off, too high in 8, which misses, and is no better than guessing one value for all (rev-vdW-DF2 was 4.0 decades off, too high in 8, and misses). About half of those references are our estimates from the dose that saturates a face, whereas the calculation is for its best site. The 12 chances that H₂ or CH₄ reacts at a collision with a metal were 1.6 decades off, too high in 12, which passes (rev-vdW-DF2 was 1.0 decades off, too high in 10, and passes). The 43 full layers' densities were 27% off, which misses. On metals the outcome was right for 42 of 43 molecules that react on heating, and 18 of 27 that leave whole, which misses. Another 5 of its slowest cases hadn't ended. No rate was checked for a precursor of Mo, Ru or Hf, on a native oxide, or for any precursor on a layer. The SiO₂ slab isn't in its lowest form. The values here count from the slab as it was prepared, unless they say otherwise.", "definitions": "Energies are electronic ones, in eV, with no zero-point term. A binding energy, a top and a reaction energy count from the surface and the molecule apart, and are negative where they lie lower. A reaction's top is its highest saddle, or what stands in for one, and its products may lie higher still. Its barrier is that top above the whole molecule's bound state, as it's given. No barrier was searched between that state and the gas or a path's start, so the desorption barrier is taken as the binding's size. A reaction's values are those of the site where its path was followed, and its product may lie lower at another. A table of the fastest reaction's rates takes each method's own fastest at each temperature. But on a layer each reaction's way in from the gas was followed too, and gives the top where it's the harder step. A layer's loss counts from the intact layer, with any co-reactant apart. It's that of one of the better-held molecules, so a weaker one may go sooner, and the last ones later. A method that has no value for it is given r²SCAN+rVV10's in the fates. Those and the uptakes are a freshly dosed layer's, before any co-reactant. A star marks what is bound to the surface, and ·H a molecule or ligand that has taken up a hydrogen.", "rates": {"about": "Rates are by transition-state theory, from each named method's energies on r²SCAN+rVV10's structures, with a value for each temperature. The spread is the range of the methods' logarithms. rev-vdW-DF2 and optB88-vdW are close kin, so their agreement shows little. Gases are ideal, with their translation, rigid rotation, symmetry number and spin. Calculated vibrations are r²SCAN+rVV10's harmonic ones, of the whole molecule and of the surface's light atoms that it engages. A small imaginary one counts as real, and any under 50 cm⁻¹ is raised to that. Vibrations from the clean face are r²SCAN+rVV10's harmonic ones for the same sort of state without the inhibitor, so they leave out any entropy that crowding takes. Estimated vibrations come from a rule of ours, which turns a gas's rigid motions into soft vibrations and is fitted to calculated ones, so their prefactors are only typical ones. On 919 calculated states, most of them outside that fit, it misses the free energy's thermal part by 12% on average (about 13-fold in a rate at 280 °C), and by far more with bulky ligands, so it's shifted to match a like calculated state where there is one. Every site is taken to cover 0.2 nm², to match the calculated one, to ignore its neighbours and to trap each molecule that strikes it while it's empty. Desorption follows from that by detailed balance. “At once” marks a constant over kT/h, about 10¹³ s⁻¹, where this theory fails and no spread is given. A reaction's rate is how fast an unreacted site is converted for good, if that were its only reaction. A product can fall back until its by-product leaves, or until a further step uses it up, which is assumed to take a second. Only the time that a site spends unreacted is counted, so a rate can exceed that step's. A layer's group that leaves as a molecule counts as lost only once it's in the gas. An H atom that splits off an arriving molecule on a metal is assumed not to return. The rate includes the wait for a molecule, so it can't exceed the collisions, and methods that all reach that limit may still differ on the barrier. Tunnelling, other conformers and a weakly bound molecule's free gliding are left out, so the spread isn't the whole error. These are single steps on an ideal face, and not rates of growth.", "celsius": [250, 400, 550], "pressures_Pa": {"precursor": 10, "inhibitor": 100, "co-reactant": 100}}, "surfaces": {"TiN(100)": {"is": "bare TiN(100)", "work_function_eV": {"r²SCAN+rVV10": 2.79}}, "SiO₂": {"is": "amorphous SiO₂ with 4.1 OH per nm²", "note": "This is one patch of 1.5 nm² of one glass, whose sites differ from each other and from other patches'. It has strained small rings, and hollows about 5 Å deep.", "slab's_band_edges_from_the_vacuum_eV": {"r²SCAN+rVV10": {"highest_filled": -8.15, "lowest_empty": -1.93}, "HSE06-D3(BJ)": {"highest_filled": -9.09, "lowest_empty": -1.75}}}}, "precursor_on_the_clean_surfaces": {"TiN(100)": {"cell": "1.16 nm², 104 atoms before the gas, 3×3 k-points and 510 eV", "whole_molecule": {"held_by": "4 bonds between its Cl and the face's Ti and 1 bond between its Mo and the face's N", "shortest_distances_Å": {"its Cl to the face's Ti": 2.42, "its Mo to the face's N": 2.23}, "its_most_stretched_bond": "Mo–Cl, by 10%", "bader_charge_of_the_bound_molecule_e": -1.43, "binding_energy_eV": {"r²SCAN+rVV10": -6.57, "rev-vdW-DF2": -5.69, "optB88-vdW": -5.89, "spread": "0.88 eV (13%)"}, "vibrations": "calculated", "desorption": {"log10_prefactor_per_second_at_400_C": 18.9, "log10_rate_constant_per_second": {"r²SCAN+rVV10": [-43.1, -29.3, -20.5], "rev-vdW-DF2": [-34.6, -22.7, -15.1], "optB88-vdW": [-36.6, -24.2, -16.4], "spread": [8.5, 6.6, 5.4]}}}, "fastest_reaction_by_r²SCAN+rVV10_at_400_C": {"equation": "MoCl₅ → MoCl₄* + Cl*", "doubts": ["Some of these results are doubtful; see the notes after them."], "sort": "scission of its Mo–Cl bond", "lengths_at_its_top_Å": {"Mo–Cl, parting": 3.46}, "bader_charge_of_the_gas's_atoms_at_its_end_e": -1.78, "reaction_energy_eV": {"r²SCAN+rVV10": -6.79, "rev-vdW-DF2": -5.97, "optB88-vdW": -6.19, "spread": "0.82 eV (12%)"}, "vibrations": "calculated", "log10_prefactor_per_second_at_400_C": 12.8, "notes_on_the_results": {"doubts": ["By r²SCAN+rVV10 at 400 °C its product mostly falls back, so its rate rests on the assumed further step, and would be higher if that is quicker."]}}}, "SiO₂": {"cell": "1.45 nm², 101 atoms before the gas, 1×1 k-points and 540 eV", "whole_molecule": {"held_by": "1 bond between its Mo and the face's O and 1 hydrogen bond between its Cl and the face's H", "shortest_distances_Å": {"its Mo to the face's O": 2.28, "its Cl to the face's H": 2.11}, "bader_charge_of_the_bound_molecule_e": -0.04, "binding_energy_eV": {"r²SCAN+rVV10": -1.08, "rev-vdW-DF2": -0.9, "optB88-vdW": -1.18, "HSE06-D3(BJ)": -1.15, "spread": "0.28 eV (26%)"}, "vibrations": "calculated", "desorption": {"log10_prefactor_per_second_at_400_C": 17.6, "log10_rate_constant_per_second": {"r²SCAN+rVV10": [8.3, 10.4, 11.7], "rev-vdW-DF2": [10.0, 11.7, 12.8], "optB88-vdW": [7.4, 9.7, 11.1], "HSE06-D3(BJ)": [7.6, 9.9, 11.3], "spread": [2.6, 2.0]}}}, "fastest_reaction_by_r²SCAN+rVV10_at_400_C": {"equation": "O–H* + MoCl₅ → O–MoCl₄* + HCl", "doubts": ["Some of these results are doubtful; see the notes after them."], "sort": "exchange of its Cl with the face's O–H", "lengths_at_its_top_Å": {"O–H, parting": 1.83, "H–Cl, forming": 1.31, "Mo–O, forming": 1.96}, "reaction_energy_with_the_by_product_in_the_gas_eV": {"r²SCAN+rVV10": -0.2, "rev-vdW-DF2": -0.15, "optB88-vdW": -0.4, "HSE06-D3(BJ)": -0.35, "spread": "0.25 eV (125%)"}, "the_same_with_the_product_settled_to_a_lower_form_which_the_rates_do_not_use_eV": {"r²SCAN+rVV10": -0.67, "rev-vdW-DF2": -0.5, "optB88-vdW": -0.65, "HSE06-D3(BJ)": -0.72, "spread": "0.22 eV (33%)"}, "desorption_barrier_of_the_by_product_eV": {"r²SCAN+rVV10": 0.34, "rev-vdW-DF2": 0.31, "optB88-vdW": 0.4, "HSE06-D3(BJ)": 0.37, "spread": "0.09 eV (26%)"}, "vibrations": "calculated", "log10_prefactor_per_second_at_400_C": 13.3, "notes_on_the_results": {"doubts": ["Another proposed path, which might be lower, came to nothing in DFT."]}}, "other_reactions": [{"equation": "MoCl₅ → MoCl₄* + Cl*", "no_result": "DFT followed it, but its top, its product or its rate was unsound, so its values are left out. As calculated it wasn't clearly faster than those that are given, though it might be."}]}}, "inhibitor_on_the_clean_surfaces": {"TiN(100)": {"cell": "1.16 nm², 104 atoms before the gas, 3×3 k-points and 510 eV", "whole_molecule": {"held_by": "1 bond between its N and the face's Ti", "bader_charge_of_the_bound_molecule_e": -0.01, "binding_energy_eV": {"r²SCAN+rVV10": -1.34, "rev-vdW-DF2": -1.19, "optB88-vdW": -1.32, "spread": "0.15 eV (11%)"}, "vibrations": "calculated", "desorption": {"log10_prefactor_per_second_at_400_C": 17.7, "log10_rate_constant_per_second": {"r²SCAN+rVV10": [6.0, 8.7, 10.3], "rev-vdW-DF2": [7.5, 9.8, 11.2], "optB88-vdW": [6.2, 8.8, 10.4], "spread": [1.5, 1.1, 0.9]}}}, "fastest_reaction_by_r²SCAN+rVV10_at_400_C": {"equation": "BuNH₂ → C₄H₁₀N* + H*, by N–H scission, with the H going to the face's N", "doubts": ["Some of these results are doubtful; see the notes after them."], "sort": "scission of its N–H bond at the face's N", "lengths_at_its_top_Å": {"N–H, parting": 1.48, "H–N, forming": 1.18}, "bader_charge_of_the_gas's_atoms_at_its_end_e": -0.21, "reaction_energy_eV": {"r²SCAN+rVV10": -0.37, "rev-vdW-DF2": -0.17, "optB88-vdW": -0.3, "spread": "0.20 eV (54%)"}, "vibrations": "calculated", "log10_prefactor_per_second_at_400_C": 12.8, "notes_on_the_results": {"doubts": ["By r²SCAN+rVV10 at 400 °C its H could return within a second, so its rate holds only if that H is carried off."]}}, "other_reactions": [{"equation": "BuNH₂ → C₄H₁₀N* + H*, by C–H scission, with the H going to the face's N", "r²SCAN+rVV10": {"reaction_energy_eV": -0.07}, "notes_on_the_results": {"doubts": ["At 400 °C its product mostly falls back."]}}, {"equation": "BuNH₂ → C₄H₁₀N* + H*, by C–H scission, on the face's metal atoms", "r²SCAN+rVV10": {"reaction_energy_eV": -0.72}}]}, "SiO₂": {"cell": "1.45 nm², 101 atoms before the gas, 1×1 k-points and 540 eV", "whole_molecule": {"held_by": "1 hydrogen bond between its N and the face's H and 1 hydrogen bond between its H and the face's O", "shortest_distances_Å": {"its N to the face's H": 1.41, "its H to the face's O": 2.0}, "bader_charge_of_the_bound_molecule_e": 0.14, "binding_energy_eV": {"r²SCAN+rVV10": -1.31, "rev-vdW-DF2": -1.29, "optB88-vdW": -1.5, "HSE06-D3(BJ)": -1.35, "ωB97M-V": -1.23, "spread": "0.27 eV (21%)"}, "vibrations": "calculated", "desorption": {"log10_prefactor_per_second_at_400_C": 18.1, "log10_rate_constant_per_second": {"r²SCAN+rVV10": [6.2, 8.9, 10.6], "rev-vdW-DF2": [6.5, 9.1, 10.7], "optB88-vdW": [4.4, 7.5, 9.4], "HSE06-D3(BJ)": [5.8, 8.6, 10.3], "ωB97M-V": [7.0, 9.5, 11.1], "spread": [2.6, 2.0]}}}, "fastest_reaction_by_r²SCAN+rVV10_at_400_C": {"equation": "OH* + BuNH₂ → C₄H₁₀N* + H₂O", "doubts": ["Some of these results are doubtful; see the notes after them."], "sort": "condensation of its N–H with the face's O–H group", "lengths_at_its_top_Å": {"N–H, parting": 1.24, "O–H, parting": 1.53, "Si–N, forming": 1.81, "H–O, forming": 1.24}, "reaction_energy_with_the_by_product_in_the_gas_eV": {"r²SCAN+rVV10": 0.26, "rev-vdW-DF2": 0.23, "optB88-vdW": 0.15, "HSE06-D3(BJ)": 0.19, "ωB97M-V": 0.23, "spread": "0.11 eV (42%)"}, "the_same_with_the_product_settled_to_a_lower_form_which_the_rates_do_not_use_eV": {"r²SCAN+rVV10": 0.15, "rev-vdW-DF2": 0.1, "optB88-vdW": -0.06, "HSE06-D3(BJ)": 0.05, "ωB97M-V": 0.1, "spread": "0.21 eV (140%)"}, "desorption_barrier_of_the_by_product_eV": {"r²SCAN+rVV10": 0.5, "rev-vdW-DF2": 0.47, "optB88-vdW": 0.53, "HSE06-D3(BJ)": 0.46, "ωB97M-V": 0.46, "spread": "0.07 eV (14%)"}, "vibrations": "calculated", "log10_prefactor_per_second_at_400_C": 12.5, "notes_on_the_results": {"doubts": ["Another proposed path, which might be lower, came to nothing in DFT."]}}, "other_reactions": [{"equation": "BuNH₂ → C₄H₁₀N* + H*, by N–H scission, opening one of the face's Si–O bonds", "r²SCAN+rVV10": {"reaction_energy_eV": -0.61}, "notes_on_the_results": {"doubts": ["At 400 °C its product mostly falls back."]}}]}}, "inhibitor_layers": {"TiN(100)": {"form": "a layer of C₄H₁₀N from BuNH₂, held by N–Ti bonds (BuNH₂ → C₄H₁₀N* + ½ H₂)", "doubts": ["Some of these results are doubtful; see the notes after them."], "molecules_in_the_cell": 10, "molecules_per_nm2": 5.6, "height_Å": 7.4, "bonds_to_the_face": {"N–Ti": {"for_each_molecule": 1.0, "mean_Å": 1.93}}, "share_of_the_face_hidden_from_above": 1.0, "widest_opening_from_above_Å": 0.0, "widest_opening_with_one_missing_Å": 2.0, "energy_of_adding_the_first_eV": {"r²SCAN+rVV10": -0.93, "rev-vdW-DF2": -0.72, "optB88-vdW": -0.91, "spread": "0.21 eV (23%)"}, "loss_by_heat": {"equation": "C₄H₁₀N* → C₄H₉N + H*", "note": "In r²SCAN+rVV10 its top is crossed far faster than this, and the rate is set by the escape of what leaves.", "reaction_energy_with_the_by_product_adsorbed_eV": {"r²SCAN+rVV10": 1.16, "rev-vdW-DF2": 1.04, "optB88-vdW": 1.07, "spread": "0.12 eV (10%)"}, "reaction_energy_with_the_by_product_in_the_gas_eV": {"r²SCAN+rVV10": 2.5, "optB88-vdW": 2.46}, "vibrations": "calculated", "log10_rate_per_molecule_per_second": {"r²SCAN+rVV10": [4.5], "rev-vdW-DF2": [-0.6, 3.7, 6.2], "optB88-vdW": [-3.1, 4.7]}}, "loss_by_H₂": {"equation": "C₄H₁₀N* + H₂ → BuNH₂ + H* (one of its paths)", "reaction_energy_with_the_by_product_in_the_gas_eV": {"r²SCAN+rVV10": 1.28, "rev-vdW-DF2": 1.15, "optB88-vdW": 1.44, "spread": "0.29 eV (23%)"}, "vibrations": "calculated"}, "notes_on_the_results": {"doubts": ["The program warned of the cell with 11 molecules (density in vacuum)."]}}, "SiO₂": {"form": "a layer of C₄H₁₀N from BuNH₂, held by N–Si bonds, in place of some of the face's OH (BuNH₂ + OH* → C₄H₁₀N* + H₂O)", "molecules_in_the_cell": 5, "height_Å": 3.7, "bonds_to_the_face": {"N–Si": {"for_each_molecule": 1.0}}, "hydrogen_bonds": {"the face's O–H to its N": {"for_each_molecule": 0.2, "mean_Å": 1.83}, "its N–H to the face's O": {"for_each_molecule": 0.2, "mean_Å": 1.93}}, "share_of_the_face_hidden_from_above": 0.85, "widest_opening_from_above_Å": 2.6, "widest_opening_with_one_missing_Å": 2.5, "face's_protons_left_in_the_cell": {"O–H": 1}, "energy_of_adding_the_first_eV": {"r²SCAN+rVV10": 0.05, "rev-vdW-DF2": -0.01, "optB88-vdW": -0.16, "HSE06-D3(BJ)": -0.09, "ωB97M-V": -0.04, "spread": "0.21 eV"}, "notes_on_the_results": {"doubts": ["By r²SCAN+rVV10 this form wouldn't be taken up in 100 s at 100 Pa and then stay for a second, between 100 and 300 °C, so the layer may not form.", "At 200 °C, with the inhibitor at 100 Pa and what it gives off at 0.1 Pa, this layer's free energy is about 0.4 eV a cell above that of a layer of 1 molecule, by r²SCAN+rVV10 and a lone molecule's thermal terms. So it would fill only with more of the inhibitor, or less of that gas."]}}}, "precursor_on_a_full_layer": {"TiN(100)": {"note": "These take the layer as given, though r²SCAN+rVV10 doesn't show it to stay at 400 or 550 °C.", "doubts": ["Some of these results are doubtful; see the notes after them."], "whole_molecule": {"held_by": "the charge that it has traded with the surface, with no bond or hydrogen bond, going by distances", "shortest_distances_Å": {"its Cl to an inhibitor's H": 2.6}, "bader_charge_of_the_bound_molecule_e": -0.76, "binding_energy_eV": {"r²SCAN+rVV10": -1.61, "rev-vdW-DF2": -1.22, "optB88-vdW": -1.49, "spread": "0.39 eV (24%)"}, "vibrations": "estimated", "desorption": {"log10_prefactor_per_second_at_400_C": 16.8, "log10_rate_constant_per_second": {"r²SCAN+rVV10": [5.9, 7.9], "rev-vdW-DF2": [6.4, 8.8, 10.2], "optB88-vdW": [3.9, 6.8, 8.6]}}}, "notes_on_the_results": {"doubts": ["The bound precursor is partly or wholly an ion, with no bond to the face or the layer. Such ions repel, so this binding holds only for about one to a cell, and doesn't show that they would fill the sites. No hybrid checked that transfer of charge, which semilocal functionals tend to overstate."]}}, "SiO₂": "It wasn't calculated, since this layer isn't shown to stay at any of these temperatures, by any of the methods."}, "precursor_on_a_layer_with_one_molecule_missing": {"TiN(100)": {"note": "These take the layer as given, though r²SCAN+rVV10 doesn't show it to stay at 400 or 550 °C.", "not_searched": ["The products of scission of its Mo–Cl bond didn't keep their bonds as DFT relaxed them."], "whole_molecule": {"held_by": "bonding of its Cl to the face's Ti, bonding of its Mo to an inhibitor's N and hydrogen bonding of its Cl to an inhibitor's H", "shortest_distances_Å": {"its Mo to an inhibitor's N": 2.32, "its Cl to the face's Ti": 2.46}, "bader_charge_of_the_bound_molecule_e": -1.44, "binding_energy_eV": {"r²SCAN+rVV10": -3.64, "rev-vdW-DF2": -2.48, "optB88-vdW": -2.86, "spread": "1.16 eV (32%)"}, "vibrations": "estimated", "desorption": {"log10_prefactor_per_second_at_400_C": 19.3, "log10_rate_constant_per_second": {"r²SCAN+rVV10": [-15.0, -7.3, -2.5], "rev-vdW-DF2": [-3.8, 1.3, 4.6], "optB88-vdW": [-7.5, -1.5]}}}, "fastest_reaction_by_r²SCAN+rVV10_at_400_C": {"doubts": ["Some of these results are doubtful; see the notes after them."], "sort": "an attack at the N that anchors the inhibitor, with a ligand going to the face's Ti", "reaction_energy_with_the_by_product_in_the_gas_eV": {"r²SCAN+rVV10": -1.45, "rev-vdW-DF2": -1.39, "optB88-vdW": -1.25, "spread": "0.20 eV (14%)"}, "vibrations": "estimated", "notes_on_the_results": {"doubts": ["Its energy rises all the way to its products, with no transition state.", "The surface without what leaves was built afresh from the undisturbed layer, which gave a lower form than the search's own. No path to that form was searched.", "In that form its ligand is on a like atom near the one that its path reached."]}}}, "SiO₂": "It wasn't calculated, since this layer isn't shown to stay at any of these temperatures, by any of the methods."}, "run_times": {"about": "Measured hours of all the calculations that this pair draws on, most of which other records share. A card is a GPU.", "programs": ["dft", "dft", "PET-MAD-S 1.6.0", "simple-dftd3 1.7"], "r²SCAN+rVV10": {"core_hours": 2866.84}, "rev-vdW-DF2": {"core_hours": 297.68}, "optB88-vdW": {"core_hours": 240.84}, "HSE06-D3(BJ)": {"core_hours": 2.72, "card_hours": 0.15}, "ωB97M-V": {"core_hours": 20.8, "card_hours": 0.12}, "searches, and other runs": {"core_hours": 985.1, "card_hours": 0.34}}}